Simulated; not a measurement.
{"formula": "BiAuIn4Se8", "space_group": "R3m", "property": "Bader charges", "method": {"name": "r²SCAN+rVV10, with Bader's analysis of the density", "program": "our DFT code", "known_error": "In our tests on over 100 crystals, our DFT code's and VASP's mean charges of an element differed by 0.01 e in the median, and by about 0.3 e at most, in perchlorates, where our DFT code's match a calculation with all the electrons."}, "notes": ["Sites are numbered by element in the order of the structure's list, and are given only where an element's atoms differ by 0.05 e or more.", "A Bader charge is not an oxidation state: in a salt it's usually smaller, and in an alloy it also counts how the atoms share the space.", "Our own script averages the atoms' charges, and gives any maximum of the density on a bond between two like atoms of a non-metal or metalloid to those atoms.", "The values leave out spin–orbit coupling.", "The remaining notes are on the crystal's structure and ground state.", "The ground state's two gaps alone don't show whether spin–orbit coupling has inverted the bands.", "Without spin–orbit coupling, the gap in r²SCAN+rVV10 of a compound of Pb, Bi or Po can be far wider than the real one, as it is in PbTe and Bi₂Te₃."], "structure": {"cell": {"a": 8.104, "c": 19.888}, "sites": [["Bi", "3a", 0, 0, 0], ["Au", "3a", 0, 0, 0.3638], ["In", "3a", 0, 0, 0.6175], ["In", "9b", 0.1736, 0.8264, 0.8255], ["Se", "3a", 0, 0, 0.2366], ["Se", "3a", 0, 0, 0.7522], ["Se", "9b", 0.1636, 0.8364, 0.0836], ["Se", "9b", 0.1732, 0.8268, 0.5693]], "relaxed_in": "r²SCAN+rVV10", "starting_structure": "a calculated one from the Alexandria database"}, "values": {"mean_charges_e": {"Bi": 1.16, "Au": 0.08, "In": 1.22, "Se": -0.77}, "charges_of_unlike_sites_e": {"In1": 1.18, "In2": 1.23, "Se1": -0.7, "Se2": -0.83, "Se3": -0.7, "Se4": -0.83}, "mean_basin_volumes_Å3": {"Bi": 23.1, "Au": 28.4, "In": 18.4, "Se": 31.5}}, "ground_state": {"method": "r²SCAN+rVV10", "program": "our DFT code", "energy_above_hull_meV_per_atom": 46, "magnetic_order": "none"}, "run_times": {"this_property": ["Our DFT code, r²SCAN+rVV10 single point with Bader charges (14 atoms, 5×5×5 k-mesh): 49 s on 4 vCPUs (AMD EPYC)."]}}